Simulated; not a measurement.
{"formula": "BaSn(PO4)2", "space_group": "P-3", "property": "band gap", "method": {"name": "HSE06, without phonons or spin–orbit coupling, but for the values that name the coupling", "program": "dft", "known_error": "In our tests on crystals other than halides to which it gave 4 to 6 eV, HSE06 missed 14 measured band gaps by 0.4 eV on average, nearly always too narrow, and 28 edges of absorption by as much, either way."}, "notes": ["HSE06's band edges were sought on its k-mesh, at points where the ground state's bands lie at or near their edges, and where its own levels pointed to a narrower gap. So a place that symmetry doesn't fix is usually taken from those bands, and is only rough.", "The change that spin–orbit coupling makes to the gap is from HSE06 made self-consistent with it.", "Coordinates of k are in the reciprocal axes of the conventional cell."], "values": {"band_gap_eV": 5.96, "gap_type": "indirect", "valence_top_at": "A", "conduction_bottom_at": "Γ", "least_direct_gap_eV": 6.26, "least_direct_gap_at": "near k = (0, 0, 0.14)", "band_gap_with_spin_orbit_eV": 5.94, "least_direct_gap_with_spin_orbit_eV": 6.24}, "measured": ["Measured on BaSn(PO4)2 (C2/m): optical gap 3.65 eV (UV absorption edge, UV-Vis absorption)."], "structure": {"cell": {"a": 4.916, "c": 7.842}, "sites": [["Ba", "1a", 0, 0, 0], ["Sn", "1b", 0, 0, 0.5], ["P", "2d", "1/3", "2/3", 0.2745], ["O", "2d", "1/3", "2/3", 0.0816], ["O", "6g", 0.0606, 0.3497, 0.3386]], "relaxed_in": "r²SCAN", "starting_structure": "a calculated one from the Alexandria database"}, "ground_state": {"method": "r²SCAN", "program": "dft", "energy_above_hull_meV_per_atom": 0, "band_gap_eV": 4.81, "band_gap_with_spin_orbit_eV": 4.8, "magnetic_order": "none"}, "run_times": {"this_property": ["HSE06 single point with band energies, 2 runs (12 atoms): 10 s (24 k-points, bands at 1 k-point) and 13 s (36 k-points, bands at 3 k-points) on 16 vCPUs (AMD EPYC).", "HSE06+SOC single point with band energies (12 atoms, 24 k-points, bands at 1 k-point): 37 s on 16 vCPUs (AMD EPYC).", "Together these used 16 vCPU-minutes."]}}